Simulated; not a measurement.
{"material": "amorphous B₆₀N₂₇H₈Si₅ at 2.475 g/cm³", "nominal_atomic_percent": {"B": 60.0, "H": 8.0, "N": 27.0, "Si": 5.0}, "how_its_cells_were_made": "Learned potentials (NEPs) cooled 6 melts of about 106 atoms (starting temperature 3500 to 4000 K) at 7.6 to 32 K/ps, at the stated density. Of several coolings of each, the amorphous one of lowest energy was annealed by the learned potential PET-MAD. The amorphous ones were 6 from NEP89. VASP, in r²SCAN+rVV10 without spin, then relaxed each glass's atoms at 0 K. Springs hindered gas molecules from forming while it was hot. The density is an input. So fast a quench leaves far more dangling bonds than a real film has, and the composition may really crystallise or unmix.", "cell": "Number 2 of 6. One cell's values scatter about the glass's.", "atoms_in_the_cell": {"B": 65, "H": 8, "N": 29, "Si": 6}, "structure": {"method": "A learned potential's quench, last relaxed in r²SCAN+rVV10 by our DFT code.", "cubic_cell_side_angstrom": 9.519, "positions_angstrom": {"B": [[0.13, 5.69, 6.06], [3.83, 7.15, 8.78], [2.59, 5.12, 9.5], [0.1, 7.68, 7.35], [9.16, 0.57, 7.43], [5.39, 5.67, 6.06], [3.1, 6.17, 5.53], [5.9, 5.53, 4.36], [3.12, 2.4, 6.24], [2.89, 7.83, 5.71], [8.48, 7.09, 9.18], [3.02, 4.27, 1.31], [4.66, 3.99, 1.64], [4.45, 8.32, 5.21], [1.51, 1.62, 6.29], [9.04, 4.55, 3.49], [2.46, 0.07, 3.48], [1.82, 9.27, 6.44], [7.74, 5.95, 6.9], [5.04, 4.43, 3.36], [7.25, 8.97, 0.86], [2.56, 5.45, 4.12], [9.41, 5.61, 1.35], [8.55, 0.89, 2.65], [4.41, 1.19, 6.83], [5.21, 9.16, 8.74], [0.05, 8.6, 4.24], [1.75, 8.56, 4.71], [1.18, 0.51, 4.86], [4.21, 0.19, 4.01], [1.43, 9.43, 2.07], [7.36, 8.47, 7.26], [3.55, 5.04, 2.77], [6.79, 1.34, 7.62], [5.71, 7.14, 0.71], [4.99, 2.24, 1.17], [1.71, 6.06, 7.99], [7.72, 5.47, 4.3], [3.24, 6.78, 2.93], [4.53, 1.95, 5.14], [1.35, 2.26, 4.74], [6.03, 3.14, 2.3], [0.91, 5.0, 4.64], [9.35, 8.11, 1.74], [5.86, 1.22, 2.16], [5.61, 7.26, 4.64], [0.18, 3.43, 4.58], [4.42, 4.87, 0.24], [7.98, 3.7, 4.5], [3.69, 8.98, 6.84], [9.14, 3.21, 1.26], [5.08, 0.31, 5.59], [3.43, 2.7, 1.75], [8.16, 7.82, 4.97], [2.48, 0.97, 8.89], [6.5, 9.07, 3.13], [9.0, 4.63, 8.66], [0.45, 2.39, 8.62], [4.99, 6.22, 2.92], [5.08, 2.43, 9.07], [6.94, 6.59, 3.2], [0.89, 1.23, 1.2], [3.29, 8.16, 4.0], [6.05, 4.67, 8.26], [2.8, 1.02, 7.27]], "H": [[8.22, 1.24, 3.78], [7.78, 8.57, 5.96], [6.84, 4.51, 9.13], [3.12, 0.37, 0.18], [6.22, 8.24, 7.11], [6.28, 0.29, 5.6], [6.3, 3.13, 6.78], [7.05, 3.58, 1.9]], "N": [[9.19, 3.37, 9.3], [0.56, 8.99, 7.27], [9.02, 5.82, 9.5], [9.2, 4.41, 2.03], [5.37, 1.17, 8.14], [4.79, 3.82, 8.45], [8.42, 8.16, 0.64], [4.18, 8.37, 8.12], [9.27, 1.87, 1.77], [9.45, 9.1, 2.78], [0.49, 6.79, 2.01], [6.01, 8.52, 0.23], [6.09, 6.61, 1.99], [8.79, 4.75, 7.21], [4.02, 5.46, 6.4], [4.8, 6.32, 9.46], [2.4, 6.72, 9.21], [7.1, 2.57, 7.05], [8.25, 6.35, 5.52], [1.33, 1.6, 9.39], [7.22, 0.37, 2.0], [0.21, 1.98, 7.17], [6.36, 5.46, 7.11], [8.18, 7.29, 7.76], [6.91, 7.91, 4.01], [5.3, 0.21, 3.06], [0.9, 6.57, 7.0], [7.79, 0.31, 7.71], [2.13, 4.69, 8.17]], "Si": [[2.13, 7.55, 1.39], [6.14, 2.85, 4.26], [8.56, 3.2, 6.41], [3.44, 4.06, 7.23], [0.94, 6.69, 3.75], [2.99, 2.07, 3.63]]}}, "density": {"method": "It's an input.", "g_per_cm3": 2.48}, "pressure": {"method": "The static pressure at that density, in r²SCAN+rVV10 by our DFT code.", "known_error": "It was within 1.5 GPa of VASP's in 19 films. It depends on the quench, and isn't a prediction of a deposited film's stress.", "gpa": 2.9}, "thermal_conductivity": {"method": "Calculated by the harmonic theory of Allen and Feldman, in r²SCAN+rVV10 without spin, by our plane-wave PAW DFT code. That relaxed the cell's atoms again at its volume, to 0.003 eV/Å, and found its force constants by perturbation theory, at 500 eV and the k-point (¼, ¼, ¼). They were interpolated to 4×4×4 wavevectors. The long-ranged forces of the Born charges are left out in this cell, where the filled and empty levels at that k-point, which may be a defect's, lie within 0.5 eV, and the levels there are smeared by 0.05 eV. A mode's diffusivity sums its couplings to the others by the heat flux, and we gave that sum's delta function a Gaussian's standard deviation of 2.1 meV, which is four spacings of the lower half of the modes. The modes have Bose–Einstein statistics, and the structure is frozen at every temperature. Anharmonicity, the long free paths of sound waves, any electrons' heat and a film's interfaces are left out.", "known_error": "It failed its check, and can read far too low. For 17 films of silicon nitride, silicon and carbon at room temperature, it gave a median 0.7 of the measured value, and 0.4 to 1.0 for eight in ten. It told them apart no better than one constant does. Hydrogenated silicon came out at a third of the measured value, and a bulk diamond-like carbon at under a tenth. Three carbon films read 0.8 to 1.5 at room temperature, and 0.4 to 0.9 at 100 K.", "cautions": ["Some of these results are doubtful; see the notes after them."], "at_300_k_w_per_m_k": 1.38, "along_x_y_and_z_at_300_k_w_per_m_k": [1.21, 1.51, 1.42], "by_temperature_w_per_m_k": {"100 K": 0.435, "150 K": 0.732, "200 K": 0.995, "250 K": 1.21, "300 K": 1.38, "400 K": 1.62, "500 K": 1.76, "600 K": 1.85}, "notes_on_the_results": {"cautions": ["In this cell, halving or doubling the Gaussian changes the value at 300 K by 10%.", "In this cell, halving or doubling the Gaussian changes the value at 100 K by 29%."]}}, "run_times": ["r²SCAN+rVV10 relaxation, perturbation theory and Allen–Feldman sums in our DFT code (108 atoms): 402 s on 16 vCPUs (AMD EPYC)."]}